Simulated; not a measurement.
{"formula": "TlMgMnCl5", "space_group": "C2/c", "property": "orbital make-up of the electronic states", "method": {"name": "r²SCAN+U+rVV10 (U = 1.7 eV on Mn), with Löwdin's projections of the states", "program": "our DFT code", "known_error": "In our tests on eleven compounds of Cr to Ni, VASP's U, which acts on other orbitals than our DFT code's, gave the d states 1 to 9 points more of the valence edge, in one made the lowest empty state another band's, and moved the d states' centre up by up to 0.4 eV and the anion's p down by up to 0.6 in the five where those were compared, while another choice of orbitals often changes a share by 10 to 60% of itself."}, "notes": ["Our DFT code projects the states on free atoms' orbitals, made orthogonal by Löwdin's method, and our own script averages over energy, so counts and shares are approximate.", "A shell's centre is the mean energy of the middle 80% of its filled states, over all its element's atoms, and its marks are the means around their 10% and 90% points. Its count includes its share of the bonds, so a formally empty shell has one too.", "Energies are from the valence-band top, and states are counted down to −12 eV, or −17 for Tl 6s, Tl 6p and Cl 3p. A shell may have gaps between its marks, so its centre is a mean and needn't be a level. Weight in a distant band can pull a mark far out, and the centre too.", "The U lowers the filled states of the shell that it acts on and raises the empty ones, so these figures depend on its size.", "The shares of the highest filled and the lowest empty state are means over any states that are degenerate with them. Those within 0.3 eV can differ, since a flatter band nearby can outweigh that state.", "The rest of the states lies in shells that aren't named, such as most elements' outer s, or in no orbital, as between the atoms. Most metals' empty p shells aren't projected on, so their neighbours' counts and shares take in part of that weight.", "These states are calculated without spin–orbit coupling, which would split Tl 6p.", "The remaining notes are on the crystal's structure and ground state.", "In our tests on five chlorides and bromides, the gap in r²SCAN with a U was up to 1.5 eV too narrow.", "With spin–orbit coupling a gap in r²SCAN+U+rVV10 is usually too narrow, so it needn't be nearer the real one than the gap without.", "r²SCAN+U+rVV10 can choose the wrong magnetic order, or give one to a crystal that really has none."], "caution": "The crystal's structure or ground state is in some doubt; see the notes after the results.", "structure": {"cell": {"a": 8.479, "b": 11.526, "c": 9.114, "beta": 110.09}, "sites": [["Tl", "4e", 0, 0.3396, 0.25], ["Mg", "4a", 0, 0, 0], ["Mn", "4e", 0, 0.6816, 0.25], ["Cl", "4e", 0, 0.0702, 0.25], ["Cl", "8f", 0.1125, 0.1987, 0.5997], ["Cl", "8f", 0.1959, 0.4304, 0.9499]], "relaxed_in": "r²SCAN+U+rVV10 (U = 1.7 eV on Mn)", "starting_structure": "a calculated one from the Alexandria database"}, "values": {"filled_shells": {"Tl 6s": {"electrons_per_atom": 2.0, "centre_eV": -2.72, "lower_mark_eV": -4.3, "upper_mark_eV": -0.2}, "Tl 6p": {"electrons_per_atom": 0.7, "centre_eV": null, "lower_mark_eV": null, "upper_mark_eV": -1.3}, "Mn 3d": {"electrons_per_atom": 5.2, "centre_eV": -2.55, "lower_mark_eV": -4.0, "upper_mark_eV": -0.5}, "Cl 3p": {"electrons_per_atom": 5.6, "centre_eV": -2.02, "lower_mark_eV": -3.8, "upper_mark_eV": -0.7}}, "shares_within_0.3_eV_of_the_valence_band_top_percent": {"Cl 3p": 64, "Tl 6s": 22, "Mn 3d": 13, "the rest": 1}, "shares_within_0.3_eV_of_the_conduction_band_bottom_percent": {"Mn 3d": 69, "Tl 6p": 18, "Cl 3p": 4, "the rest": 9}, "shares_of_the_highest_filled_state_percent": {"Cl 3p": 62, "Tl 6s": 33, "Mn 3d": 3, "the rest": 1}, "shares_of_the_lowest_empty_state_percent": {"Tl 6p": 64, "Mn 3d": 17, "Cl 3p": 3, "Tl 6s": 1, "the rest": 16}}, "ground_state": {"method": "r²SCAN+U+rVV10", "program": "our DFT code", "energy_above_hull_meV_per_atom": 62, "magnetic_order": "antiferromagnetic"}, "notes_on_the_results": {"notes": ["Part of Tl 6p lies far down, among the s bands, which pull its lower mark down to −14.5 eV, and can pull its centre too, which comes out at −4.99 eV, so neither is given as a value.", "The remaining notes are on the crystal's structure and ground state.", "The ground state's band edges weren't searched for again with spin–orbit coupling, so its gap with that may be too wide."]}, "run_times": {"this_property": ["Our DFT code, r²SCAN+U+rVV10 single point with density of states (32 atoms, 36 k-points, 245-point k-mesh for the density of states, spin-polarised): 3.8 min on 16 vCPUs (Intel Xeon)."]}}